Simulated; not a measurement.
{"formula": "RbAgMnCl6", "space_group": "C2", "property": "band gap", "method": {"name": "HSE06, without phonons or spin–orbit coupling", "program": "dft", "known_error": "In our tests on 44 magnetic insulators of 3d metals, HSE06 missed the measured gap, mostly an edge of absorption, by 0.7 eV on average, and was usually too wide."}, "notes": ["Whether the gap is direct is judged in the zone of the magnetic cell, which is 4 times as large as the crystal's primitive cell and folds its bands.", "The remaining notes are on the crystal's structure and ground state.", "r²SCAN+U+rVV10 can choose the wrong magnetic order, or give one to a crystal that really has none.", "With a U, an order of the d orbitals can distort a crystal far more than it really does."], "caution": "The crystal's structure or ground state is in some doubt; see the notes after the results.", "structure": {"cell": {"a": 7.01, "b": 10.61, "c": 7.094, "beta": 95.81}, "sites": [["Rb", "2a", 0, 0, 0], ["Ag", "2b", 0, 0.6865, 0.5], ["Mn", "2b", 0, 0.3426, 0.5], ["Cl", "4c", 0.1205, 0.5056, 0.7017], ["Cl", "4c", 0.1513, 0.2004, 0.7034], ["Cl", "4c", 0.1941, 0.839, 0.6887]], "relaxed_in": "r²SCAN+U+rVV10 (U = 1.7 eV on Mn)", "starting_structure": "a calculated one from the Alexandria database"}, "values": {"band_gap_eV": 1.64, "gap_type": "indirect, but nearly direct", "least_direct_gap_eV": 1.67, "sizes_of_the_largest_moments_within_atomic_spheres_μB": {"Mn": 3.73, "Ag": 0.41}}, "ground_state": {"method": "r²SCAN+U+rVV10", "program": "dft", "energy_above_hull_meV_per_atom": 67, "band_gap_eV": 0.66, "magnetic_order": "antiferromagnetic", "kind_of_order_is_decided_in_this_method": false}, "notes_on_the_results": {"notes": ["The remaining notes are on the crystal's structure and ground state.", "The crystal's relaxation began in space group P312 with 9 atoms in the primitive cell, and didn't keep that symmetry.", "The magnetic order is undecided, since a start with parallel spins from this structure ends lower.", "Against the structure on which the magnetic orders were first compared, the lowest one's relaxation strains the crystal by up to 8.9% and shifts atoms by up to 0.15 Å.", "Relaxed from the crystal's structure, a start with parallel spins ends as low or lower, so the magnetic order is in doubt."]}, "run_times": {"this_property": ["HSE06 single point with band energies (36 atoms, 9 k-points, bands at 7 k-points, spin-polarised): 6.2 min on 32 vCPUs (Intel Xeon)."]}}